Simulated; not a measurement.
{"formula": "Np3Si2", "space_group": "P4/mbm", "property": "plasma frequency and Fermi velocity", "method": {"name": "r²SCAN", "program": "The DFT code and BoltzTraP2 26.3.1", "known_error": "In our tests on 28 metals, its plasma frequencies missed the measured ones by 13% in the median and were mostly too high, most of all in the magnets Fe and FeSn, at 1.7 and 2.6 times the measured."}, "notes": ["BoltzTraP2 interpolated the bands from 1730 irreducible k-points. The sums over the Fermi surface are at 300 K, without spin–orbit coupling, averaged over magnetic domains. The plasma frequency is Drude's, unscreened. All electrons are taken to have one mean free path λ, which isn't calculated. Correlations that make electrons heavier are left out.", "In reality an actinide's 5f bands are much changed by spin–orbit coupling and by correlation, which are left out, so these figures are only a rough guide wherever those bands reach the Fermi level.", "These are the figures of the magnetic order that is given, and can change much with that order.", "The remaining notes are on the crystal's structure and ground state.", "A partly filled 5f shell has several states in r²SCAN, and a calculation can end in one that is up to 0.1 eV per atom above the lowest, with another gap and another ranking of the magnetic orders. In our tests, r²SCAN's volumes for metals with moments on uranium, plutonium or americium ran from 6% too small to 15% too large.", "The ground state's moments on neptunium are the spins alone, without the orbital moments that spin–orbit coupling brings. The real moments on neptunium, and their order, may be quite different, and in many such metals they vanish.", "DFT can miss strong correlation in the 5f bands of neptunium, so the real states at the Fermi level may be quite different.", "r²SCAN can give a metal moments that are too large, or that the real one lacks, and can choose the wrong order."], "caution": "The crystal's structure or ground state is in some doubt; see the notes after the results.", "structure": {"cell": {"a": 7.55, "c": 4.205}, "sites": [["Np", "2a", 0, 0, 0], ["Np", "4h", 0.1801, 0.6801, 0.5], ["Si", "4g", 0.3874, 0.8874, 0]], "relaxed_in": "r²SCAN", "starting_structure": "a calculated one from the Materials Project"}, "values": {"plasma_frequency_eV": 2.59, "rms_fermi_velocity_1e5_m_per_s": 2.79, "resistivity_times_mean_free_path_1e-16_ohm_m2": 23.8, "lowest_plasma_frequency_eV": 2.21, "highest_plasma_frequency_eV": 3.23, "resistivity_times_mean_free_path_along_best_axis_1e-16_ohm_m2": 18.8, "resistivity_times_mean_free_path_along_worst_axis_1e-16_ohm_m2": 27.4, "spin_polarisation_of_current_percent": -10}, "ground_state": {"method": "r²SCAN", "program": "dft", "energy_above_hull_meV_per_atom": 0, "magnetic_order": "ferromagnetic", "kind_of_order_is_decided_in_this_method": false}, "notes_on_the_results": {"notes": ["The plasma frequency is 2.21 eV in the ab plane and 3.23 along c, with a root mean square of 2.59.", "The resistivity times λ is 27.4 × 10⁻¹⁶ Ω m² in the ab plane and 18.8 along c, with a harmonic mean of 23.8.", "The mean plasma frequency is 1.74 eV for the majority spin and 1.93 eV for the minority spin, which add in squares. In these sums the two spins have 0.62 and 0.17 states per eV and atom, with root-mean-square velocities of 2.11 and 4.48 × 10⁵ m/s. With one relaxation time, the current's spin polarisation is 10%, in favour of the minority spin.", "The remaining notes are on the crystal's structure and ground state.", "The magnetic order is undecided, since an order that lay near or below parallel spins in rougher runs has no final run on this structure.", "A distortion to a lower symmetry strains the crystal by up to 0.3% and shifts atoms by up to 0.02 Å, which is averaged out in the structure that is given."]}, "run_times": {"this_property": ["r²SCAN single point with band energies, 11 runs (10 atoms, 360 k-points, spin-polarised): from 2.2 min (bands at 325 k-points) to 4.5 min (bands at 432 k-points) on 16 vCPUs, summing to 37 min.", "BoltzTraP2, band interpolation and Boltzmann transport, 4 runs (10 atoms, 19 bands): from 5 s (93 irreducible k-points) to 19 s (1,730 irreducible k-points) on 4 vCPUs (AMD EPYC), summing to 39 s.", "Together these used 10 vCPU-hours."]}}